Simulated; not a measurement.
{"formula": "TlClO3", "space_group": "R3m", "property": "Seebeck coefficient against doping and temperature", "of": {"carriers": "holes"}, "method": {"name": "Boltzmann equation at a constant relaxation time, on HSE06's bands with spin–orbit coupling, as our own script fitted them to its levels and r²SCAN's", "program": "The DFT code and BoltzTraP2 26.3.1", "known_error": "In our only tests with gaps over 1 eV in r²SCAN, on three oxides and TiCoSb, whose gaps reach 2.2 eV, it fell short of all 14 measured coefficients, typically by a third."}, "notes": ["BoltzTraP2 interpolated the bands from 317 k-points that symmetry leaves distinct, and misses further points near the edges by about 1 meV.", "Each mass is that of one parabolic band with as many holes and the same conductivity or Seebeck coefficient.", "The values without an axis are for grains of all orientations side by side.", "While one sign of carrier conducts, the coefficient depends on how the relaxation time changes with energy, and not on its length. The second set of values has scattering in proportion to the density of states, which in doped crystals missed measurements by more, nearly always falling short, and sometimes had the wrong sign.", "Doping only moves the Fermi level in the static crystal's bands, which is crude at 10²¹ per cm³. Phonon drag and polarons are left out, and whether the crystal can be so doped or so heated isn't calculated.", "The remaining notes are on the crystal's structure and ground state.", "The gap in r²SCAN is typically 20 to 30% too narrow, by our tests.", "With spin–orbit coupling a gap in r²SCAN is usually too narrow, so it needn't be nearer the real one than the gap without."], "caution": "Some of these results are doubtful; see the notes after them.", "structure": {"cell": {"a": 6.049, "c": 8.096}, "sites": [["Tl", "3a", 0, 0, 0], ["Cl", "3a", 0, 0, 0.4765], ["O", "9b", 0.1321, 0.8679, 0.4059]], "relaxed_in": "r²SCAN", "starting_structure": "a calculated one from the Materials Project"}, "values": {"net_doping_per_cm3": [1e+18, 1e+19, 1e+20, 1e+21], "seebeck_coefficient_microvolt_per_K": {"300 K": [693, 496, 303, 149], "600 K": [804, 606, 409, 219], "900 K": [841, 643, 444, 248]}, "seebeck_coefficient_with_scattering_by_density_of_states_microvolt_per_K": {"300 K": [604, 406, 212, 57], "600 K": [724, 526, 329, 152], "900 K": [792, 594, 396, 208]}, "seebeck_coefficient_by_axis_microvolt_per_K": {"a": {"300 K": [679, 481, 288, 132], "600 K": [790, 592, 395, 207], "900 K": [832, 634, 436, 240]}, "c": {"300 K": [722, 524, 332, 174], "600 K": [824, 625, 428, 234], "900 K": [852, 653, 455, 256]}}, "conductivity_over_relaxation_time_1e18_per_ohm_m_s": {"300 K": [0.016, 0.16, 1.5, 13], "600 K": [0.011, 0.11, 1.1, 10], "900 K": [0.0091, 0.091, 0.9, 8.6]}, "conductivity_over_relaxation_time_by_axis_1e18_per_ohm_m_s": {"a": {"300 K": [0.016, 0.16, 1.5, 11], "600 K": [0.0098, 0.098, 0.96, 8.6], "900 K": [0.0074, 0.074, 0.74, 6.9]}, "c": {"300 K": [0.016, 0.16, 1.6, 16], "600 K": [0.014, 0.14, 1.4, 14], "900 K": [0.012, 0.12, 1.2, 12]}}, "fermi_level_below_the_valence_band_top_eV": {"300 K": [-0.14, -0.08, -0.02, 0.06], "600 K": [-0.36, -0.24, -0.12, 0.01], "900 K": [-0.59, -0.41, -0.23, -0.05]}, "conductivity_mass_in_electron_masses": {"300 K": [1.8, 1.8, 1.8, 2.2], "600 K": [2.5, 2.5, 2.5, 2.7], "900 K": [3.1, 3.1, 3.1, 3.3]}, "seebeck_mass_in_electron_masses": {"300 K": [4.7, 4.7, 4.9, 6.0], "600 K": [5.5, 5.5, 5.6, 5.7], "900 K": [4.9, 4.9, 4.9, 4.8]}, "highest_power_factor_over_relaxation_time_1e10_W_per_m_K2_s": {"300 K": 28, "600 K": 50, "900 K": 53}, "doping_at_that_power_factor_per_cm3": {"300 K": 1e+21, "600 K": 1e+21, "900 K": 1e+21}, "seebeck_coefficient_at_that_power_factor_microvolt_per_K": {"300 K": 149, "600 K": 219, "900 K": 248}, "gap_of_these_bands_eV": 5.41}, "ground_state": {"method": "r²SCAN", "program": "dft", "energy_above_hull_meV_per_atom": 174, "magnetic_order": "none"}, "notes_on_the_results": {"notes": ["The bands are r²SCAN's, corrected by a fit to HSE06's own levels at 60 k-points. Near the edges the fit misses a point that is left out of it by about 6 meV, on average.", "The bands have a gap of 5.41 eV, against a gap of 4.59 eV in r²SCAN with spin–orbit coupling.", "Within 0.3 eV of their top, the valence bands have maxima at the zone-boundary point k = (0.5, 0, 0.5) (3 valleys) and at a point near k = (0, 0, 0.96) (2 valleys, 0.08 eV lower). Here k is in the reciprocal axes of the conventional cell. Valleys with a barrier of under 15 meV between them count as one.", "The highest power factor is sought among the dopings of 10¹⁷ to 10²¹ per cm³ that give the coefficient the carriers' own sign, and leave the Fermi level within 0.5 eV of the gap. At 300, 600 and 900 K it is still rising at one of those limits."]}, "run_times": {"this_property": ["r²SCAN+SOC single point with band energies, 4 runs (5 atoms, 108 k-points): from 6 s (bands at 10 k-points) to 20 s (bands at 58 k-points) on 4 vCPUs (Intel Xeon), summing to 50 s.", "r²SCAN+SOC single point with band energies, 2 runs (5 atoms, 108 k-points): 11 s (bands at 103 k-points) and 13 s (bands at 181 k-points) on 16 vCPUs (Intel Xeon).", "Gaussian-process model of a hybrid's correction to the bands, 3 runs: 2 s each on 4 vCPUs (Intel Xeon), summing to 6 s.", "HSE06+SOC single point with band energies, 2 runs (5 atoms, 54 k-points, light settings): 66 s (bands at 20 k-points) and 84 s (bands at 28 k-points) on 16 vCPUs (Intel Xeon).", "BoltzTraP2, band interpolation and Boltzmann transport (5 atoms, 12 bands, 317 irreducible k-points): 9 s on 4 vCPUs (Intel Xeon).", "BoltzTraP2, band interpolation and search for valleys (5 atoms, 12 bands, 317 irreducible k-points): 3 s on 4 vCPUs (Intel Xeon).", "Together these used 51 vCPU-minutes."]}}